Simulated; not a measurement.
{"formula": "CrTe5", "space_group": "P2/m", "property": "orbital make-up of the electronic states", "method": {"name": "r²SCAN+rVV10, with Löwdin's projections of the states", "program": "our DFT code", "known_error": "In our tests on 61 crystals, our DFT code and VASP agreed within 0.05 eV on a centre and 1 point on a share nine times in ten, but another choice of orbitals often changes a share by 10 to 60% of itself, and typically moves a centre by 0.1 eV, or by 0.3 for an early metal's d and 0.7 for a metal's p."}, "notes": ["Our DFT code projects the states on free atoms' orbitals, made orthogonal by Löwdin's method, and our own script averages over energy, so counts and shares are approximate.", "A shell's centre is the mean energy of the middle 80% of its filled states, over all its element's atoms, and its marks are the means around their 10% and 90% points. Its count includes its share of the bonds, so a formally empty shell has one too.", "Energies are from the Fermi level, and states are counted down to −17 eV. A shell may have gaps between its marks, so its centre is a mean and needn't be a level. Weight in a distant band can pull a mark far out, and the centre too.", "Densities of states are of both spins, and are converged to about 5%, except beside narrow peaks and in dips. Those at the Fermi level are averaged over about 0.1 eV, so beside a steep edge they take in its tail.", "The rest of the states lies in shells that aren't named, such as most elements' outer s, or in no orbital, as between the atoms. Most metals' empty p shells aren't projected on, so their neighbours' counts and shares take in part of that weight.", "These states are calculated without spin–orbit coupling, which would split Te 5p.", "The remaining notes are on the crystal's structure and ground state.", "r²SCAN+rVV10 can give a metal moments that are too large, or that the real one lacks, and can choose the wrong order."], "caution": "The crystal's structure or ground state is in some doubt; see the notes after the results.", "values": {"filled_shells": {"Cr 3d": {"electrons_per_atom": 4.9, "centre_eV": -2.15, "lower_mark_eV": -4.0, "upper_mark_eV": -1.1}, "Te 5s": {"electrons_per_atom": 1.9, "centre_eV": -11.27, "lower_mark_eV": -13.4, "upper_mark_eV": -7.1}, "Te 5p": {"electrons_per_atom": 4.1, "centre_eV": -3.01, "lower_mark_eV": -6.0, "upper_mark_eV": -0.8}}, "states_at_the_fermi_level_per_eV_per_atom": 0.22, "mean_states_per_eV_per_atom_in_ranges_from_the_fermi_level": {"−1.5 to 0 eV": 0.67, "−0.3 to 0 eV": 0.36, "0 to 0.3 eV": 0.36, "0 to 1.5 eV": 0.44}, "shares_at_the_fermi_level_percent": {"Te 5p": 82, "Cr 3d": 10, "Te 5s": 5, "the rest": 3}, "states_at_the_fermi_level_per_eV_per_atom_of_its_element": {"Cr 3d": 0.14, "Te 5s": 0.014, "Te 5p": 0.22}}, "structure": {"cell": {"a": 5.878, "b": 4.054, "c": 7.363, "beta": 93.38}, "sites": [["Cr", "1a", 0, 0, 0], ["Te", "1f", 0, 0.5, 0.5], ["Te", "2m", 0.2769, 0, 0.3084], ["Te", "2n", 0.2667, 0.5, 0.8703]], "relaxed_in": "r²SCAN+rVV10", "starting_structure": "a calculated one from the Alexandria database"}, "ground_state": {"method": "r²SCAN+rVV10", "program": "our DFT code", "energy_above_hull_meV_per_atom": 50, "magnetic_order": "antiferromagnetic"}, "notes_on_the_results": {"notes": ["Within 1.5 eV of the Fermi level the density of states, per eV and atom and averaged over about 0.1 eV, is highest (0.92) at the lower end of that range. Within 1.5 eV of the Fermi level it is lowest (0.078) at +0.60 eV.", "The remaining notes are on the crystal's structure and ground state.", "In its magnetic order, a distortion shifts atoms by up to 0.01 Å, which is averaged out in the structure that is given."]}, "run_times": {"this_property": ["Our DFT code, r²SCAN+rVV10 single point with density of states (24 atoms, 135 k-points, 432-point k-mesh for the density of states, spin-polarised): 3.7 min on 16 vCPUs (AMD EPYC)."]}}